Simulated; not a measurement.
{"formula": "LiH2SI", "space_group": "Pmma", "property": "spin–orbit splittings at the band edges", "method": {"name": "r²SCAN with spin–orbit coupling", "program": "dft", "known_error": "In our tests on 11 semiconductors with no atom heavier than tellurium, r²SCAN's split-off energies were typically 5% under the measured ones (in Carrier and Wei, arXiv:cond-mat/0403409), while its gaps are usually too narrow, and its spin splittings have had only one test against measurement (Sakano et al., arXiv:1205.3005)."}, "notes": ["The bands, and so the gap, were made self-consistent with spin–orbit coupling, with no atom moved.", "The crystal has an inversion, which with time reversal keeps every level twofold, so no band's spins are split.", "Coordinates of k are in the reciprocal axes of the conventional cell.", "The remaining notes are on the crystal's structure and ground state.", "The gap in r²SCAN+rVV10 is typically 20 to 30% too narrow, by our tests.", "With spin–orbit coupling a gap in r²SCAN+rVV10 is usually too narrow, so it needn't be nearer the real one than the gap without."], "structure": {"cell": {"a": 7.11, "b": 4.274, "c": 6.415}, "sites": [["Li", "2a", 0, 0, 0], ["H", "4k", 0.25, 0.2282, 0.4374], ["S", "2e", 0.25, 0, 0.2907], ["I", "2f", 0.25, 0.5, 0.8215]], "relaxed_in": "r²SCAN+rVV10", "starting_structure": "a calculated one, made by putting other elements into a structure from the Materials Project or the Crystallography Open Database and relaxing it with the learned potential PET-OMat"}, "values": {"r²SCAN_gap_without_the_coupling_eV": 4.06, "r²SCAN_gap_with_the_coupling_eV": 3.85, "valence_top_at": "near k = (0.17, 0, 0)", "conduction_bottom_at": "zone-boundary point k = (0, 0.5, 0.5)", "valence_spin_splitting_meV": 0, "valence_spin_splitting_coefficient_α_eV_Å": 0, "conduction_spin_splitting_meV": 0, "conduction_spin_splitting_coefficient_α_eV_Å": 0}, "ground_state": {"method": "r²SCAN+rVV10", "program": "dft", "energy_above_hull_meV_per_atom": 7, "magnetic_order": "none"}, "notes_on_the_results": {"notes": ["Without the coupling, neither edge is a threefold level that lies clear of the other bands, so no split-off energy is given."]}, "run_times": {"this_property": ["r²SCAN single point, 2 runs (10 atoms): 7 s (48 k-points) and 12 s (192 k-points) on 4 vCPUs (Intel Xeon).", "r²SCAN single point with band energies, 2 runs (10 atoms, 48 k-points): 9 s (bands at 27 k-points) and 14 s (bands at 87 k-points) on 4 vCPUs (Intel Xeon).", "r²SCAN+SOC single point with band energies (10 atoms, 48 k-points, with a search for the band edges over many further k-points): 9 s on 16 vCPUs (Intel Xeon).", "Together these used 5.2 vCPU-minutes."]}}